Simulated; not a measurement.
{"formula": "Sc3MgIn", "space_group": "Cmcm", "property": "orbital make-up of the electronic states", "method": {"name": "r²SCAN, with Löwdin's projections of the states", "program": "our DFT code", "known_error": "In our tests on 61 crystals, our DFT code and VASP agreed within 0.05 eV on a centre and 1 point on a share nine times in ten, but another choice of orbitals often changes a share by 10 to 60% of itself, and typically moves a centre by 0.1 eV, or by 0.3 for an early metal's d and 0.7 for a metal's p."}, "notes": ["Our DFT code projects the states on free atoms' orbitals, made orthogonal by Löwdin's method, and our own script averages over energy, so counts and shares are approximate.", "A shell's centre is the mean energy of the middle 80% of its filled states, over all its element's atoms, and its marks are the means around their 10% and 90% points. Its count includes its share of the bonds, so a formally empty shell has one too.", "Energies are from the Fermi level, and states are counted down to −17 eV. A shell may have gaps between its marks, so its centre is a mean and needn't be a level. Weight in a distant band can pull a mark far out, and the centre too.", "Densities of states are of both spins, and are converged to about 5%, except beside narrow peaks and in dips. Those at the Fermi level are averaged over about 0.1 eV, so beside a steep edge they take in its tail.", "The rest of the states lies in shells that aren't named, such as most elements' outer s, or in no orbital, as between the atoms. Most metals' empty p shells aren't projected on, so their neighbours' counts and shares take in part of that weight.", "The d shell of Sc is wide enough to take in part of the neighbours' states, so its weight in the filled states and at the Fermi level can be too high.", "These states are calculated without spin–orbit coupling, which would split In 5p.", "The remaining notes are on the crystal's structure and ground state.", "r²SCAN can give a metal moments that are too large, or that the real one lacks, and can choose the wrong order."], "caution": "The crystal's structure or ground state is in some doubt; see the notes after the results.", "structure": {"cell": {"a": 4.846, "b": 19.636, "c": 4.846}, "sites": [["Sc", "4c", 0, 0.0532, 0.25], ["Sc", "4c", 0, 0.2498, 0.25], ["Sc", "4c", 0, 0.4454, 0.25], ["Mg", "4c", 0, 0.8484, 0.25], ["In", "4c", 0, 0.6539, 0.25]], "relaxed_in": "r²SCAN", "starting_structure": "a calculated one from the Alexandria database"}, "values": {"filled_shells": {"Sc 3d": {"electrons_per_atom": 1.9, "centre_eV": -1.11, "lower_mark_eV": -3.1, "upper_mark_eV": -0.2}, "In 5s": {"electrons_per_atom": 1.3, "centre_eV": -5.89, "lower_mark_eV": -7.0, "upper_mark_eV": -3.2}, "In 5p": {"electrons_per_atom": 3.1, "centre_eV": -2.09, "lower_mark_eV": -4.0, "upper_mark_eV": -0.7}}, "states_at_the_fermi_level_per_eV_per_atom": 0.66, "mean_states_per_eV_per_atom_in_ranges_from_the_fermi_level": {"−1.5 to 0 eV": 0.84, "−0.3 to 0 eV": 0.61, "0 to 0.3 eV": 0.61, "0 to 1.5 eV": 1.08}, "shares_at_the_fermi_level_percent": {"Sc 3d": 79, "In 5p": 5, "the rest": 16}, "states_at_the_fermi_level_per_eV_per_atom_of_its_element": {"Sc 3d": 0.86, "In 5s": 0.006, "In 5p": 0.18}}, "ground_state": {"method": "r²SCAN", "program": "our DFT code", "energy_above_hull_meV_per_atom": 19, "magnetic_order": "ferrimagnetic", "kind_of_order_is_decided_in_this_method": false}, "notes_on_the_results": {"notes": ["Within 1.5 eV of the Fermi level the density of states, per eV and atom and averaged over about 0.1 eV, is highest (2.06) at +1.40 eV. Within 1.5 eV of the Fermi level it is lowest (0.57) at −0.20 eV.", "The remaining notes are on the crystal's structure and ground state.", "The magnetic order is undecided, since the lowest states are too close to rank with confidence."]}, "run_times": {"this_property": ["Our DFT code, r²SCAN single point with density of states (10 atoms, 8×8×8 k-mesh, 14×14×14 k-mesh for the density of states, spin-polarised): 2.1 min on 16 vCPUs (AMD EPYC)."]}}